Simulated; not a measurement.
{"material": "amorphous Si₀.₅Zr₀.₅O₁.₂₂N₀.₅₂ on GaN", "family": "amorphous insulators on GaN and silicon carbide", "design": {"channel": "GaN", "host": "Zr", "guest": "Si", "share": 0.5, "nitrogen": 0.3}, "what": "one periodic stack of amorphous Si₀.₅Zr₀.₅O₁.₂₂N₀.₅₂ and GaN(0001), with two interfaces", "formula": "Ga120Zr21H18N144O57Si21", "method": "Quenched from the melt with the learned potential PET-MAD, and partly relaxed in r²SCAN with the channel's inner planes held. The barriers use this stack's line-up, HSE06 edges for the channel, and dielectric-dependent PBE0 edges for the vibrating glass. The channel is two mirrored halves, whose backs are capped with hydrogen and face each other across a gap.", "check_against_measurements": {"summary": "Barriers for holes were compared with 18 photoemission values from three groups, mostly of simple oxides on GaN. A change of insulator within one group's values was 0.63 eV off, against 1.03 eV for predicting no change, but among the metal oxides alone it was hardly better than predicting no change. Barriers for electrons failed the same check (1.6 eV off, no better than no change), and oxynitrides, the interface's own dipole and the other properties are unchecked.", "properties": {"barrier for holes": {"bar": "missed, with an error in a change of 0.63 eV, where 0.5 was allowed and predicting no change gives 1.03", "least_change_taken_as_resolved": "0.65 eV"}}, "failed": {"barrier for electrons": "an error in a change of 1.63 eV, against a bar of 0.50 and 1.60 for predicting no change"}}, "known_limit": "Against 12 measured cases on GaN and SiC, ten of this method's conduction edges were within about 0.8 eV, as often high as low. MgO's was about 3 eV too low, and that of an oxide of Al and Ti 1.5 eV too high. So a change in the barrier for electrons between insulators was no better than predicting none.", "caveats": ["By our own rule, a cell is partly crystallised if its cations' strongest Bragg peak is over half a perfect crystal's. Glassy ones have 0.15 to 0.4 of it, and some lie between.", "The hybrid's gaps of these glasses can miss those of real films by about 2 eV either way. Silica's is 9.9 eV against a measured 8.9 (Afanas'ev and Stesmans, 2000), and MgO's barriers on GaN are 2.3 eV for holes and 0.1 for electrons, against a measured 1.2 and 2.8 (Supardan and colleagues, 2019)."], "against_photoemission": "This very pair wasn't compared. In the check's SiO₂ on GaN, the barrier for holes is within 0.1 eV of the median of 2 series of measurements (whose values span 1.2 eV). In the check's ZrO₂ on GaN, the insulator's conduction edge over the channel's valence edge is 0.32 eV below one group's measured value, and the barrier for holes is 0.75 eV above one group's measured value. Nitrogen moves the valence edge, and this design may miss by another amount.", "quench_ps": 13.8, "partly_crystallised": false, "strongest_bragg_peak_of_the_cations": 0.22, "barriers_ev": {"electrons": 1.973, "holes": -0.257}, "r2scan_gap_at_one_k_point_ev": 1.574, "largest_force_left_ev_angstrom": 0.071, "structure_from_learned_potential": {"lattice_angstrom": [[9.567, 5.524, 0.0], [-9.567, 5.524, 0.0], [0.0, 0.0, 44.915]], "sites_fractional": [["Ga", 0.0047, 0.5017, 0.6235], ["Ga", 0.1692, 0.8297, 0.6251], ["Ga", 0.9942, 0.9912, 0.6248], ["Ga", 0.1644, 0.3313, 0.6259], ["Ga", 0.3345, 0.6651, 0.6198], ["Ga", 0.3304, 0.1561, 0.6262], ["Ga", 0.4934, 0.4879, 0.6271], ["Ga", 0.6646, 0.8303, 0.6182], ["Ga", 0.5022, 0.0001, 0.6229], ["Ga", 0.6666, 0.3273, 0.6275], ["Ga", 0.8275, 0.6657, 0.6258], ["Ga", 0.8395, 0.1654, 0.6251], ["N", 0.1687, 0.6664, 0.6082], ["N", 0.3336, 0.9956, 0.6091], ["N", 0.163, 0.1617, 0.6122], ["N", 0.3328, 0.4946, 0.6112], ["N", 0.4997, 0.8328, 0.6079], ["N", 0.4991, 0.3259, 0.6118], ["N", 0.6589, 0.6571, 0.6102], ["N", 0.8331, 0.998, 0.6089], ["N", 0.6724, 0.1669, 0.6113], ["N", 0.8318, 0.499, 0.613], ["N", 0.9991, 0.8262, 0.6112], ["N", 0.0015, 0.3334, 0.6102], ["Ga", 0.1664, 0.6674, 0.5657], ["Ga", 0.3329, 0.9995, 0.5665], ["Ga", 0.1666, 0.1659, 0.5678], ["Ga", 0.3335, 0.4981, 0.5668], ["Ga", 0.4995, 0.8341, 0.565], ["Ga", 0.5, 0.3318, 0.5678], ["Ga", 0.6654, 0.6637, 0.5664], ["Ga", 0.8346, 0.0013, 0.5659], ["Ga", 0.668, 0.1675, 0.5673], ["Ga", 0.8327, 0.4996, 0.5678], ["Ga", 0.0002, 0.8322, 0.5672], ["Ga", 0.0006, 0.3334, 0.5668], ["N", 0.0, 0.5, 0.5526], ["N", 0.1667, 0.8333, 0.5526], ["N", 0.0, 0.0, 0.5526], ["N", 0.1667, 0.3333, 0.5526], ["N", 0.3333, 0.6667, 0.5526], ["N", 0.3333, 0.1667, 0.5526], ["N", 0.5, 0.5, 0.5526], ["N", 0.6667, 0.8333, 0.5526], ["N", 0.5, 0.0, 0.5526], ["N", 0.6667, 0.3333, 0.5526], ["N", 0.8333, 0.6667, 0.5526], ["N", 0.8333, 0.1667, 0.5526], ["Ga", 0.0, 0.5, 0.509], ["Ga", 0.1667, 0.8333, 0.509], ["Ga", 0.0, 0.0, 0.509], ["Ga", 0.1667, 0.3333, 0.509], ["Ga", 0.3333, 0.6667, 0.509], ["Ga", 0.3333, 0.1667, 0.509], ["Ga", 0.5, 0.5, 0.509], ["Ga", 0.6667, 0.8333, 0.509], ["Ga", 0.5, 0.0, 0.509], ["Ga", 0.6667, 0.3333, 0.509], ["Ga", 0.8333, 0.6667, 0.509], ["Ga", 0.8333, 0.1667, 0.509], ["N", 0.1667, 0.6667, 0.4948], ["N", 0.3333, 1.0, 0.4948], ["N", 0.1667, 0.1667, 0.4948], ["N", 0.3333, 0.5, 0.4948], ["N", 0.5, 0.8333, 0.4948], ["N", 0.5, 0.3333, 0.4948], ["N", 0.6667, 0.6667, 0.4948], ["N", 0.8333, 1.0, 0.4948], ["N", 0.6667, 0.1667, 0.4948], ["N", 0.8333, 0.5, 0.4948], ["N", 0.0, 0.8333, 0.4948], ["N", 1.0, 0.3333, 0.4948], ["Ga", 0.1667, 0.6667, 0.4512], ["Ga", 0.3333, 1.0, 0.4512], ["Ga", 0.1667, 0.1667, 0.4512], ["Ga", 0.3333, 0.5, 0.4512], ["Ga", 0.5, 0.8333, 0.4512], ["Ga", 0.5, 0.3333, 0.4512], ["Ga", 0.6667, 0.6667, 0.4512], ["Ga", 0.8333, 1.0, 0.4512], ["Ga", 0.6667, 0.1667, 0.4512], ["Ga", 0.8333, 0.5, 0.4512], ["Ga", 0.0, 0.8333, 0.4512], ["Ga", 1.0, 0.3333, 0.4512], ["N", 0.0, 0.5, 0.437], ["N", 0.1667, 0.8333, 0.437], ["N", 0.0, 0.0, 0.437], ["N", 0.1667, 0.3333, 0.437], ["N", 0.3333, 0.6667, 0.437], ["N", 0.3333, 0.1667, 0.437], ["N", 0.5, 0.5, 0.437], ["N", 0.6667, 0.8333, 0.437], ["N", 0.5, 0.0, 0.437], ["N", 0.6667, 0.3333, 0.437], ["N", 0.8333, 0.6667, 0.437], ["N", 0.8333, 0.1667, 0.437], ["Ga", 0.0, 0.5, 0.3934], ["Ga", 0.1667, 0.8333, 0.3934], ["Ga", 0.0, 0.0, 0.3934], ["Ga", 0.1667, 0.3333, 0.3934], ["Ga", 0.3333, 0.6667, 0.3934], ["Ga", 0.3333, 0.1667, 0.3934], ["Ga", 0.5, 0.5, 0.3934], ["Ga", 0.6667, 0.8333, 0.3934], ["Ga", 0.5, 0.0, 0.3934], ["Ga", 0.6667, 0.3333, 0.3934], ["Ga", 0.8333, 0.6667, 0.3934], ["Ga", 0.8333, 0.1667, 0.3934], ["N", 0.1667, 0.6667, 0.3791], ["N", 0.3333, 1.0, 0.3791], ["N", 0.1667, 0.1667, 0.3791], ["N", 0.3333, 0.5, 0.3791], ["N", 0.5, 0.8333, 0.3791], ["N", 0.5, 0.3333, 0.3791], ["N", 0.6667, 0.6667, 0.3791], ["N", 0.8333, 1.0, 0.3791], ["N", 0.6667, 0.1667, 0.3791], ["N", 0.8333, 0.5, 0.3791], ["N", 0.0, 0.8333, 0.3791], ["N", 1.0, 0.3333, 0.3791], ["H", 0.3333, 1.0, 0.3564], ["H", 0.1667, 0.1667, 0.3564], ["H", 0.3333, 0.5, 0.3564], ["H", 0.5, 0.8333, 0.3564], ["H", 0.6667, 0.6667, 0.3564], ["H", 0.6667, 0.1667, 0.3564], ["H", 0.8333, 0.5, 0.3564], ["H", 0.0, 0.8333, 0.3564], ["H", 1.0, 0.3333, 0.3564], ["Ga", 0.0067, 0.5059, 0.9976], ["Ga", 0.1614, 0.8331, 0.9989], ["Ga", 0.9973, 0.9975, 0.0041], ["Ga", 0.1595, 0.3331, 0.0011], ["Ga", 0.3327, 0.6727, 0.998], ["Ga", 0.3308, 0.1721, 0.0014], ["Ga", 0.5036, 0.5026, 0.0021], ["Ga", 0.6615, 0.8334, 0.0037], ["Ga", 0.4999, 0.001, 0.9996], ["Ga", 0.6607, 0.3358, 0.0018], ["Ga", 0.8308, 0.6709, 0.9969], ["Ga", 0.827, 0.1726, 0.9991], ["N", 0.1674, 0.6713, 0.0146], ["N", 0.3303, 0.0022, 0.012], ["N", 0.1638, 0.169, 0.0158], ["N", 0.3314, 0.5019, 0.0119], ["N", 0.4958, 0.8349, 0.0159], ["N", 0.4949, 0.333, 0.0164], ["N", 0.6694, 0.6709, 0.0156], ["N", 0.8309, 0.0056, 0.0129], ["N", 0.6638, 0.169, 0.0153], ["N", 0.8346, 0.504, 0.0112], ["N", 0.9963, 0.8299, 0.0149], ["N", 0.9945, 0.3348, 0.0141], ["Ga", 0.1671, 0.6672, 0.0575], ["Ga", 0.3329, 0.9997, 0.057], ["Ga", 0.1672, 0.1676, 0.0588], ["Ga", 0.3332, 0.5011, 0.0571], ["Ga", 0.4983, 0.8332, 0.0584], ["Ga", 0.4994, 0.3329, 0.059], ["Ga", 0.6682, 0.6671, 0.0585], ["Ga", 0.8328, 0.0016, 0.058], ["Ga", 0.6663, 0.1664, 0.0581], ["Ga", 0.8346, 0.5015, 0.0565], ["Ga", 0.9996, 0.8313, 0.0581], ["Ga", 0.9987, 0.3338, 0.0577], ["N", 0.0, 0.5, 0.0721], ["N", 0.1667, 0.8333, 0.0721], ["N", 0.0, 0.0, 0.0721], ["N", 0.1667, 0.3333, 0.0721], ["N", 0.3333, 0.6667, 0.0721], ["N", 0.3333, 0.1667, 0.0721], ["N", 0.5, 0.5, 0.0721], ["N", 0.6667, 0.8333, 0.0721], ["N", 0.5, 0.0, 0.0721], ["N", 0.6667, 0.3333, 0.0721], ["N", 0.8333, 0.6667, 0.0721], ["N", 0.8333, 0.1667, 0.0721], ["Ga", 0.0, 0.5, 0.1156], ["Ga", 0.1667, 0.8333, 0.1156], ["Ga", 0.0, 0.0, 0.1156], ["Ga", 0.1667, 0.3333, 0.1156], ["Ga", 0.3333, 0.6667, 0.1156], ["Ga", 0.3333, 0.1667, 0.1156], ["Ga", 0.5, 0.5, 0.1156], ["Ga", 0.6667, 0.8333, 0.1156], ["Ga", 0.5, 0.0, 0.1156], ["Ga", 0.6667, 0.3333, 0.1156], ["Ga", 0.8333, 0.6667, 0.1156], ["Ga", 0.8333, 0.1667, 0.1156], ["N", 0.1667, 0.6667, 0.1299], ["N", 0.3333, 1.0, 0.1299], ["N", 0.1667, 0.1667, 0.1299], ["N", 0.3333, 0.5, 0.1299], ["N", 0.5, 0.8333, 0.1299], ["N", 0.5, 0.3333, 0.1299], ["N", 0.6667, 0.6667, 0.1299], ["N", 0.8333, 1.0, 0.1299], ["N", 0.6667, 0.1667, 0.1299], ["N", 0.8333, 0.5, 0.1299], ["N", 0.0, 0.8333, 0.1299], ["N", 1.0, 0.3333, 0.1299], ["Ga", 0.1667, 0.6667, 0.1735], ["Ga", 0.3333, 1.0, 0.1735], ["Ga", 0.1667, 0.1667, 0.1735], ["Ga", 0.3333, 0.5, 0.1735], ["Ga", 0.5, 0.8333, 0.1735], ["Ga", 0.5, 0.3333, 0.1735], ["Ga", 0.6667, 0.6667, 0.1735], ["Ga", 0.8333, 1.0, 0.1735], ["Ga", 0.6667, 0.1667, 0.1735], ["Ga", 0.8333, 0.5, 0.1735], ["Ga", 0.0, 0.8333, 0.1735], ["Ga", 1.0, 0.3333, 0.1735], ["N", 0.0, 0.5, 0.1877], ["N", 0.1667, 0.8333, 0.1877], ["N", 0.0, 0.0, 0.1877], ["N", 0.1667, 0.3333, 0.1877], ["N", 0.3333, 0.6667, 0.1877], ["N", 0.3333, 0.1667, 0.1877], ["N", 0.5, 0.5, 0.1877], ["N", 0.6667, 0.8333, 0.1877], ["N", 0.5, 0.0, 0.1877], ["N", 0.6667, 0.3333, 0.1877], ["N", 0.8333, 0.6667, 0.1877], ["N", 0.8333, 0.1667, 0.1877], ["Ga", 0.0, 0.5, 0.2313], ["Ga", 0.1667, 0.8333, 0.2313], ["Ga", 0.0, 0.0, 0.2313], ["Ga", 0.1667, 0.3333, 0.2313], ["Ga", 0.3333, 0.6667, 0.2313], ["Ga", 0.3333, 0.1667, 0.2313], ["Ga", 0.5, 0.5, 0.2313], ["Ga", 0.6667, 0.8333, 0.2313], ["Ga", 0.5, 0.0, 0.2313], ["Ga", 0.6667, 0.3333, 0.2313], ["Ga", 0.8333, 0.6667, 0.2313], ["Ga", 0.8333, 0.1667, 0.2313], ["N", 0.1667, 0.6667, 0.2455], ["N", 0.3333, 1.0, 0.2455], ["N", 0.1667, 0.1667, 0.2455], ["N", 0.3333, 0.5, 0.2455], ["N", 0.5, 0.8333, 0.2455], ["N", 0.5, 0.3333, 0.2455], ["N", 0.6667, 0.6667, 0.2455], ["N", 0.8333, 1.0, 0.2455], ["N", 0.6667, 0.1667, 0.2455], ["N", 0.8333, 0.5, 0.2455], ["N", 0.0, 0.8333, 0.2455], ["N", 1.0, 0.3333, 0.2455], ["H", 0.3333, 1.0, 0.2683], ["H", 0.1667, 0.1667, 0.2683], ["H", 0.3333, 0.5, 0.2683], ["H", 0.5, 0.8333, 0.2683], ["H", 0.6667, 0.6667, 0.2683], ["H", 0.6667, 0.1667, 0.2683], ["H", 0.8333, 0.5, 0.2683], ["H", 0.0, 0.8333, 0.2683], ["H", 1.0, 0.3333, 0.2683], ["N", 0.7878, 0.8651, 0.7143], ["O", 0.7441, 0.0161, 0.7971], ["O", 0.172, 0.1608, 0.8549], ["N", 0.7197, 0.2765, 0.8628], ["O", 0.8071, 0.2103, 0.9563], ["O", 0.9554, 0.5068, 0.852], ["Si", 0.0147, 0.2311, 0.6868], ["O", 0.7868, 0.0878, 0.8934], ["O", 0.3245, 0.9257, 0.8575], ["O", 0.3065, 0.2067, 0.9594], ["Si", 0.1868, 0.1845, 0.8189], ["N", 0.5436, 0.0047, 0.958], ["Zr", 0.7953, 0.4724, 0.8847], ["O", 0.4509, 0.1635, 0.83], ["O", 0.2452, 0.6268, 0.8591], ["Si", 0.3175, 0.0199, 0.7454], ["Si", 0.7815, 0.8198, 0.6782], ["O", 0.8818, 0.1681, 0.6648], ["Si", 0.1843, 0.6887, 0.9443], ["Zr", 0.1362, 0.7483, 0.8669], ["Zr", 0.9885, 0.8668, 0.9237], ["O", 0.4262, 0.1353, 0.77], ["O", 0.6631, 0.501, 0.9106], ["O", 0.3072, 0.3895, 0.7356], ["Zr", 0.9959, 0.3555, 0.93], ["N", 0.3933, 0.0001, 0.715], ["O", 0.1657, 0.3289, 0.668], ["N", 0.4914, 0.2966, 0.7172], ["O", 0.7587, 0.3205, 0.7314], ["Si", 0.1698, 0.4493, 0.8575], ["O", 0.1381, 0.9333, 0.888], ["O", 0.606, 0.2801, 0.9627], ["N", 0.4983, 0.9823, 0.6656], ["N", 0.3221, 0.3214, 0.8037], ["O", 0.6793, 0.5876, 0.729], ["N", 0.5925, 0.4762, 0.7859], ["Zr", 0.6464, 0.6633, 0.9337], ["O", 0.1235, 0.4273, 0.8233], ["Si", 0.7168, 0.9143, 0.8922], ["Si", 0.1432, 0.1556, 0.9486], ["N", 0.096, 0.1058, 0.9139], ["O", 0.419, 0.8495, 0.8039], ["N", 0.347, 0.7241, 0.9564], ["Si", 0.191, 0.6667, 0.6772], ["O", 0.9271, 0.9264, 0.6626], ["Zr", 0.634, 0.4679, 0.6943], ["O", 0.0949, 0.3924, 0.8896], ["N", 0.4322, 0.5, 0.9213], ["N", 0.8777, 0.2214, 0.8347], ["Si", 0.0037, 0.9522, 0.8017], ["Zr", 0.7846, 0.7348, 0.8558], ["O", 0.1062, 0.2734, 0.9605], ["Si", 0.8485, 0.3593, 0.8353], ["Zr", 0.4867, 0.346, 0.9303], ["Zr", 0.2409, 0.6345, 0.8073], ["O", 0.7302, 0.8972, 0.8558], ["O", 0.5819, 0.187, 0.9132], ["Si", 0.6422, 0.1704, 0.9451], ["N", 0.2277, 0.8806, 0.7671], ["Si", 0.3372, 0.9747, 0.6792], ["O", 0.4242, 0.6279, 0.8089], ["N", 0.7114, 0.0733, 0.7282], ["Si", 0.7505, 0.1371, 0.8611], ["Zr", 0.0057, 0.9387, 0.7254], ["O", 0.9303, 0.6936, 0.885], ["Si", 0.7345, 0.4952, 0.8056], ["Zr", 0.4006, 0.6124, 0.8916], ["Zr", 0.5966, 0.8507, 0.8159], ["Zr", 0.7278, 0.7015, 0.7657], ["Si", 0.196, 0.105, 0.8861], ["N", 0.8061, 0.8342, 0.9046], ["O", 0.8603, 0.6228, 0.7861], ["O", 0.3149, 0.4432, 0.86], ["Zr", 0.4883, 0.1184, 0.8687], ["O", 0.3562, 0.6947, 0.6628], ["O", 0.063, 0.5326, 0.6622], ["N", 0.2, 0.8193, 0.6671], ["N", 0.0205, 0.1156, 0.8043], ["O", 0.909, 0.2504, 0.7721], ["O", 0.5196, 0.8138, 0.7104], ["Si", 0.6644, 0.9025, 0.7305], ["O", 0.5941, 0.0126, 0.8513], ["O", 0.6727, 0.3249, 0.6696], ["O", 0.1373, 0.8021, 0.9569], ["O", 0.84, 0.7193, 0.9559], ["O", 0.6191, 0.8005, 0.9632], ["O", 0.2226, 0.0911, 0.734], ["O", 0.5599, 0.6425, 0.8658], ["O", 0.6424, 0.8261, 0.6614], ["O", 0.4681, 0.4414, 0.6686], ["O", 0.2118, 0.634, 0.7106], ["O", 0.178, 0.0319, 0.8078], ["Zr", 0.0497, 0.7057, 0.7616], ["O", 0.5755, 0.4991, 0.9655], ["Si", 0.8429, 0.2359, 0.7386], ["O", 0.9493, 0.8545, 0.831], ["Zr", 0.4853, 0.501, 0.8269], ["N", 0.5552, 0.8211, 0.9098], ["O", 0.0384, 0.0016, 0.9638], ["O", 0.1842, 0.6994, 0.9083], ["O", 0.8623, 0.4057, 0.9168], ["N", 0.319, 0.1131, 0.6673], ["Zr", 0.4242, 0.3244, 0.764], ["Si", 0.8932, 0.1558, 0.8014], ["Si", 0.5035, 0.8349, 0.6759], ["O", 0.3657, 0.1955, 0.8934], ["O", 0.0691, 0.1287, 0.7009], ["O", 0.7616, 0.6661, 0.6672], ["O", 0.6229, 0.8123, 0.7616], ["N", 0.9431, 0.8772, 0.7685], ["N", 0.0745, 0.5224, 0.9578], ["Si", 0.5118, 0.8468, 0.9456], ["O", 0.1496, 0.7519, 0.8201], ["N", 0.1311, 0.5674, 0.7688], ["Zr", 0.5963, 0.172, 0.7062], ["O", 0.0143, 0.7657, 0.7214], ["Zr", 0.3317, 0.9709, 0.8095], ["Zr", 0.1726, 0.4705, 0.7361], ["Zr", 0.3018, 0.2536, 0.6962], ["N", 0.7012, 0.5227, 0.8418], ["N", 0.9941, 0.3118, 0.7171], ["O", 0.7822, 0.3771, 0.8047], ["O", 0.6854, 0.7244, 0.8121]]}, "structure_after_r2scan": {"lattice_angstrom": [[9.567, 5.524, 0.0], [-9.567, 5.524, 0.0], [0.0, 0.0, 44.915]], "sites_fractional": [["Ga", 0.0055, 0.503, 0.6239], ["Ga", 0.1706, 0.8314, 0.6253], ["Ga", 0.9949, 0.9925, 0.6247], ["Ga", 0.1655, 0.3326, 0.626], ["Ga", 0.335, 0.6659, 0.6207], ["Ga", 0.3314, 0.1575, 0.6264], ["Ga", 0.4951, 0.4894, 0.6275], ["Ga", 0.6653, 0.8315, 0.6187], ["Ga", 0.5034, 0.0014, 0.6232], ["Ga", 0.6674, 0.3284, 0.6277], ["Ga", 0.8287, 0.6672, 0.6262], ["Ga", 0.8408, 0.167, 0.6252], ["N", 0.1701, 0.6676, 0.6084], ["N", 0.3348, 0.997, 0.6091], ["N", 0.1637, 0.1629, 0.6121], ["N", 0.3341, 0.4964, 0.6114], ["N", 0.5, 0.8332, 0.6081], ["N", 0.5002, 0.3275, 0.6117], ["N", 0.6603, 0.659, 0.6103], ["N", 0.8334, 0.9991, 0.6089], ["N", 0.6735, 0.168, 0.6112], ["N", 0.833, 0.5005, 0.613], ["N", 0.0001, 0.8273, 0.6111], ["N", 0.0029, 0.3352, 0.6102], ["Ga", 0.1667, 0.6675, 0.566], ["Ga", 0.3331, 0.9997, 0.5667], ["Ga", 0.1666, 0.1661, 0.5679], ["Ga", 0.3337, 0.4985, 0.5672], ["Ga", 0.4995, 0.8341, 0.5653], ["Ga", 0.5001, 0.3321, 0.568], ["Ga", 0.6655, 0.6638, 0.5667], ["Ga", 0.8346, 0.0015, 0.5661], ["Ga", 0.6681, 0.1677, 0.5675], ["Ga", 0.8328, 0.4999, 0.5681], ["Ga", 0.0002, 0.8322, 0.5674], ["Ga", 0.0008, 0.3337, 0.567], ["N", 0.0, 0.5, 0.5526], ["N", 0.1667, 0.8333, 0.5526], ["N", 0.0, 0.0, 0.5526], ["N", 0.1667, 0.3333, 0.5526], ["N", 0.3333, 0.6667, 0.5526], ["N", 0.3333, 0.1667, 0.5526], ["N", 0.5, 0.5, 0.5526], ["N", 0.6667, 0.8333, 0.5526], ["N", 0.5, 0.0, 0.5526], ["N", 0.6667, 0.3333, 0.5526], ["N", 0.8333, 0.6667, 0.5526], ["N", 0.8333, 0.1667, 0.5526], ["Ga", 0.0, 0.5, 0.509], ["Ga", 0.1667, 0.8333, 0.509], ["Ga", 0.0, 0.0, 0.509], ["Ga", 0.1667, 0.3333, 0.509], ["Ga", 0.3333, 0.6667, 0.509], ["Ga", 0.3333, 0.1667, 0.509], ["Ga", 0.5, 0.5, 0.509], ["Ga", 0.6667, 0.8333, 0.509], ["Ga", 0.5, 0.0, 0.509], ["Ga", 0.6667, 0.3333, 0.509], ["Ga", 0.8333, 0.6667, 0.509], ["Ga", 0.8333, 0.1667, 0.509], ["N", 0.1667, 0.6667, 0.4948], ["N", 0.3333, 1.0, 0.4948], ["N", 0.1667, 0.1667, 0.4948], ["N", 0.3333, 0.5, 0.4948], ["N", 0.5, 0.8333, 0.4948], ["N", 0.5, 0.3333, 0.4948], ["N", 0.6667, 0.6667, 0.4948], ["N", 0.8333, 1.0, 0.4948], ["N", 0.6667, 0.1667, 0.4948], ["N", 0.8333, 0.5, 0.4948], ["N", 0.0, 0.8333, 0.4948], ["N", 1.0, 0.3333, 0.4948], ["Ga", 0.1667, 0.6667, 0.4512], ["Ga", 0.3333, 1.0, 0.4512], ["Ga", 0.1667, 0.1667, 0.4512], ["Ga", 0.3333, 0.5, 0.4512], ["Ga", 0.5, 0.8333, 0.4512], ["Ga", 0.5, 0.3333, 0.4512], ["Ga", 0.6667, 0.6667, 0.4512], ["Ga", 0.8333, 1.0, 0.4512], ["Ga", 0.6667, 0.1667, 0.4512], ["Ga", 0.8333, 0.5, 0.4512], ["Ga", 0.0, 0.8333, 0.4512], ["Ga", 1.0, 0.3333, 0.4512], ["N", 0.0, 0.5, 0.437], ["N", 0.1667, 0.8333, 0.437], ["N", 0.0, 0.0, 0.437], ["N", 0.1667, 0.3333, 0.437], ["N", 0.3333, 0.6667, 0.437], ["N", 0.3333, 0.1667, 0.437], ["N", 0.5, 0.5, 0.437], ["N", 0.6667, 0.8333, 0.437], ["N", 0.5, 0.0, 0.437], ["N", 0.6667, 0.3333, 0.437], ["N", 0.8333, 0.6667, 0.437], ["N", 0.8333, 0.1667, 0.437], ["Ga", 0.0, 0.5, 0.3934], ["Ga", 0.1667, 0.8333, 0.3934], ["Ga", 0.0, 0.0, 0.3934], ["Ga", 0.1667, 0.3333, 0.3934], ["Ga", 0.3333, 0.6667, 0.3934], ["Ga", 0.3333, 0.1667, 0.3934], ["Ga", 0.5, 0.5, 0.3934], ["Ga", 0.6667, 0.8333, 0.3934], ["Ga", 0.5, 0.0, 0.3934], ["Ga", 0.6667, 0.3333, 0.3934], ["Ga", 0.8333, 0.6667, 0.3934], ["Ga", 0.8333, 0.1667, 0.3934], ["N", 0.1667, 0.6667, 0.3791], ["N", 0.3333, 1.0, 0.3791], ["N", 0.1667, 0.1667, 0.3791], ["N", 0.3333, 0.5, 0.3791], ["N", 0.5, 0.8333, 0.3791], ["N", 0.5, 0.3333, 0.3791], ["N", 0.6667, 0.6667, 0.3791], ["N", 0.8333, 1.0, 0.3791], ["N", 0.6667, 0.1667, 0.3791], ["N", 0.8333, 0.5, 0.3791], ["N", 0.0, 0.8333, 0.3791], ["N", 1.0, 0.3333, 0.3791], ["H", 0.3333, 1.0, 0.3564], ["H", 0.1667, 0.1667, 0.3564], ["H", 0.3333, 0.5, 0.3564], ["H", 0.5, 0.8333, 0.3564], ["H", 0.6667, 0.6667, 0.3564], ["H", 0.6667, 0.1667, 0.3564], ["H", 0.8333, 0.5, 0.3564], ["H", 0.0, 0.8333, 0.3564], ["H", 1.0, 0.3333, 0.3564], ["Ga", 0.0078, 0.5063, 0.9974], ["Ga", 0.1631, 0.8334, 0.999], ["Ga", 0.9985, 0.9978, 0.0036], ["Ga", 0.1616, 0.3338, 0.0009], ["Ga", 0.3344, 0.6728, 0.9979], ["Ga", 0.3318, 0.1718, 0.0014], ["Ga", 0.5064, 0.5033, 0.0015], ["Ga", 0.6625, 0.8325, 0.0033], ["Ga", 0.5027, 0.0008, 0.9998], ["Ga", 0.6617, 0.3356, 0.0007], ["Ga", 0.8318, 0.6712, 0.9962], ["Ga", 0.8289, 0.1729, 0.9987], ["N", 0.1691, 0.6715, 0.0147], ["N", 0.3325, 0.0026, 0.0122], ["N", 0.1649, 0.1691, 0.0158], ["N", 0.3337, 0.5022, 0.0119], ["N", 0.4975, 0.8343, 0.016], ["N", 0.4966, 0.333, 0.0161], ["N", 0.6714, 0.6713, 0.0157], ["N", 0.8319, 0.0053, 0.0129], ["N", 0.6659, 0.1701, 0.0152], ["N", 0.8351, 0.504, 0.011], ["N", 0.998, 0.8307, 0.0147], ["N", 0.9965, 0.3353, 0.014], ["Ga", 0.1672, 0.6672, 0.0574], ["Ga", 0.3331, 0.9997, 0.0569], ["Ga", 0.1671, 0.1676, 0.0586], ["Ga", 0.3336, 0.5012, 0.0569], ["Ga", 0.4986, 0.8331, 0.0584], ["Ga", 0.4997, 0.333, 0.0586], ["Ga", 0.6685, 0.6672, 0.0583], ["Ga", 0.8328, 0.0016, 0.0576], ["Ga", 0.6666, 0.1669, 0.0579], ["Ga", 0.8344, 0.5015, 0.0561], ["Ga", 0.9995, 0.8313, 0.0577], ["Ga", 0.9988, 0.3339, 0.0574], ["N", 0.0, 0.5, 0.0721], ["N", 0.1667, 0.8333, 0.0721], ["N", 0.0, 0.0, 0.0721], ["N", 0.1667, 0.3333, 0.0721], ["N", 0.3333, 0.6667, 0.0721], ["N", 0.3333, 0.1667, 0.0721], ["N", 0.5, 0.5, 0.0721], ["N", 0.6667, 0.8333, 0.0721], ["N", 0.5, 0.0, 0.0721], ["N", 0.6667, 0.3333, 0.0721], ["N", 0.8333, 0.6667, 0.0721], ["N", 0.8333, 0.1667, 0.0721], ["Ga", 0.0, 0.5, 0.1156], ["Ga", 0.1667, 0.8333, 0.1156], ["Ga", 0.0, 0.0, 0.1156], ["Ga", 0.1667, 0.3333, 0.1156], ["Ga", 0.3333, 0.6667, 0.1156], ["Ga", 0.3333, 0.1667, 0.1156], ["Ga", 0.5, 0.5, 0.1156], ["Ga", 0.6667, 0.8333, 0.1156], ["Ga", 0.5, 0.0, 0.1156], ["Ga", 0.6667, 0.3333, 0.1156], ["Ga", 0.8333, 0.6667, 0.1156], ["Ga", 0.8333, 0.1667, 0.1156], ["N", 0.1667, 0.6667, 0.1299], ["N", 0.3333, 1.0, 0.1299], ["N", 0.1667, 0.1667, 0.1299], ["N", 0.3333, 0.5, 0.1299], ["N", 0.5, 0.8333, 0.1299], ["N", 0.5, 0.3333, 0.1299], ["N", 0.6667, 0.6667, 0.1299], ["N", 0.8333, 1.0, 0.1299], ["N", 0.6667, 0.1667, 0.1299], ["N", 0.8333, 0.5, 0.1299], ["N", 0.0, 0.8333, 0.1299], ["N", 1.0, 0.3333, 0.1299], ["Ga", 0.1667, 0.6667, 0.1735], ["Ga", 0.3333, 1.0, 0.1735], ["Ga", 0.1667, 0.1667, 0.1735], ["Ga", 0.3333, 0.5, 0.1735], ["Ga", 0.5, 0.8333, 0.1735], ["Ga", 0.5, 0.3333, 0.1735], ["Ga", 0.6667, 0.6667, 0.1735], ["Ga", 0.8333, 1.0, 0.1735], ["Ga", 0.6667, 0.1667, 0.1735], ["Ga", 0.8333, 0.5, 0.1735], ["Ga", 0.0, 0.8333, 0.1735], ["Ga", 1.0, 0.3333, 0.1735], ["N", 0.0, 0.5, 0.1877], ["N", 0.1667, 0.8333, 0.1877], ["N", 0.0, 0.0, 0.1877], ["N", 0.1667, 0.3333, 0.1877], ["N", 0.3333, 0.6667, 0.1877], ["N", 0.3333, 0.1667, 0.1877], ["N", 0.5, 0.5, 0.1877], ["N", 0.6667, 0.8333, 0.1877], ["N", 0.5, 0.0, 0.1877], ["N", 0.6667, 0.3333, 0.1877], ["N", 0.8333, 0.6667, 0.1877], ["N", 0.8333, 0.1667, 0.1877], ["Ga", 0.0, 0.5, 0.2313], ["Ga", 0.1667, 0.8333, 0.2313], ["Ga", 0.0, 0.0, 0.2313], ["Ga", 0.1667, 0.3333, 0.2313], ["Ga", 0.3333, 0.6667, 0.2313], ["Ga", 0.3333, 0.1667, 0.2313], ["Ga", 0.5, 0.5, 0.2313], ["Ga", 0.6667, 0.8333, 0.2313], ["Ga", 0.5, 0.0, 0.2313], ["Ga", 0.6667, 0.3333, 0.2313], ["Ga", 0.8333, 0.6667, 0.2313], ["Ga", 0.8333, 0.1667, 0.2313], ["N", 0.1667, 0.6667, 0.2455], ["N", 0.3333, 1.0, 0.2455], ["N", 0.1667, 0.1667, 0.2455], ["N", 0.3333, 0.5, 0.2455], ["N", 0.5, 0.8333, 0.2455], ["N", 0.5, 0.3333, 0.2455], ["N", 0.6667, 0.6667, 0.2455], ["N", 0.8333, 1.0, 0.2455], ["N", 0.6667, 0.1667, 0.2455], ["N", 0.8333, 0.5, 0.2455], ["N", 0.0, 0.8333, 0.2455], ["N", 1.0, 0.3333, 0.2455], ["H", 0.3333, 1.0, 0.2683], ["H", 0.1667, 0.1667, 0.2683], ["H", 0.3333, 0.5, 0.2683], ["H", 0.5, 0.8333, 0.2683], ["H", 0.6667, 0.6667, 0.2683], ["H", 0.6667, 0.1667, 0.2683], ["H", 0.8333, 0.5, 0.2683], ["H", 0.0, 0.8333, 0.2683], ["H", 1.0, 0.3333, 0.2683], ["N", 0.7904, 0.8679, 0.7142], ["O", 0.765, 0.0214, 0.7965], ["O", 0.1834, 0.1687, 0.8544], ["N", 0.7279, 0.2844, 0.8623], ["O", 0.8125, 0.2098, 0.9563], ["O", 0.9674, 0.5138, 0.8526], ["Si", 0.018, 0.2357, 0.6869], ["O", 0.793, 0.0897, 0.892], ["O", 0.3355, 0.9284, 0.8582], ["O", 0.3089, 0.2067, 0.9598], ["Si", 0.2013, 0.1955, 0.8183], ["N", 0.5504, 0.0019, 0.959], ["Zr", 0.8041, 0.4797, 0.8843], ["O", 0.4541, 0.1662, 0.8301], ["O", 0.2553, 0.6316, 0.86], ["Si", 0.3216, 0.0241, 0.7454], ["Si", 0.7837, 0.8221, 0.6783], ["O", 0.8852, 0.1716, 0.6647], ["Si", 0.187, 0.6904, 0.9445], ["Zr", 0.1449, 0.7534, 0.8672], ["Zr", 0.9958, 0.8728, 0.9229], ["O", 0.4308, 0.14, 0.7697], ["O", 0.6674, 0.497, 0.9111], ["O", 0.3131, 0.3925, 0.735], ["Zr", 0.0003, 0.3582, 0.9297], ["N", 0.3983, 0.0048, 0.7149], ["O", 0.169, 0.3327, 0.6678], ["N", 0.4947, 0.2989, 0.7167], ["O", 0.7617, 0.3256, 0.7307], ["Si", 0.1786, 0.4543, 0.8576], ["O", 0.1452, 0.9395, 0.8868], ["O", 0.6087, 0.2764, 0.9616], ["N", 0.5011, 0.9851, 0.6658], ["N", 0.3399, 0.3321, 0.8037], ["O", 0.675, 0.5893, 0.7293], ["N", 0.6073, 0.486, 0.7861], ["Zr", 0.6548, 0.6636, 0.9327], ["O", 0.1335, 0.434, 0.8234], ["Si", 0.7196, 0.9163, 0.8919], ["Si", 0.1468, 0.1582, 0.9484], ["N", 0.1052, 0.1099, 0.9136], ["O", 0.4278, 0.8585, 0.8024], ["N", 0.3491, 0.7232, 0.9565], ["Si", 0.191, 0.6707, 0.6777], ["O", 0.9276, 0.9295, 0.6623], ["Zr", 0.6385, 0.4708, 0.6949], ["O", 0.1044, 0.397, 0.8899], ["N", 0.4354, 0.5001, 0.9231], ["N", 0.8868, 0.2289, 0.8342], ["Si", 0.0133, 0.9671, 0.8005], ["Zr", 0.7971, 0.7448, 0.8551], ["O", 0.1108, 0.2766, 0.9605], ["Si", 0.8599, 0.3679, 0.8353], ["Zr", 0.4873, 0.3482, 0.9304], ["Zr", 0.2512, 0.6413, 0.8078], ["O", 0.7228, 0.8898, 0.8559], ["O", 0.5892, 0.1701, 0.9122], ["Si", 0.6465, 0.1657, 0.9448], ["N", 0.2312, 0.8839, 0.7669], ["Si", 0.34, 0.9795, 0.6793], ["O", 0.4353, 0.6389, 0.8118], ["N", 0.717, 0.0787, 0.7281], ["Si", 0.759, 0.1451, 0.8602], ["Zr", 0.0108, 0.9433, 0.7252], ["O", 0.9384, 0.7013, 0.885], ["Si", 0.7512, 0.5071, 0.8052], ["Zr", 0.4087, 0.6116, 0.8916], ["Zr", 0.6061, 0.8622, 0.8144], ["Zr", 0.7346, 0.7079, 0.766], ["Si", 0.2054, 0.111, 0.8855], ["N", 0.8139, 0.842, 0.9047], ["O", 0.8745, 0.6345, 0.785], ["O", 0.3237, 0.447, 0.8601], ["Zr", 0.4961, 0.1214, 0.8685], ["O", 0.357, 0.6969, 0.6637], ["O", 0.0648, 0.536, 0.6625], ["N", 0.2031, 0.8237, 0.667], ["N", 0.0385, 0.1337, 0.803], ["O", 0.9154, 0.261, 0.7716], ["O", 0.5233, 0.8178, 0.7108], ["Si", 0.67, 0.9073, 0.7305], ["O", 0.605, 0.0221, 0.8489], ["O", 0.676, 0.3258, 0.6693], ["O", 0.1435, 0.8062, 0.9574], ["O", 0.8452, 0.7224, 0.9556], ["O", 0.6201, 0.7947, 0.963], ["O", 0.2262, 0.0927, 0.7332], ["O", 0.5732, 0.6349, 0.8693], ["O", 0.6428, 0.8272, 0.6616], ["O", 0.4722, 0.4451, 0.6687], ["O", 0.208, 0.6409, 0.7116], ["O", 0.1872, 0.0407, 0.807], ["Zr", 0.06, 0.7058, 0.7597], ["O", 0.5852, 0.5013, 0.9657], ["Si", 0.8482, 0.243, 0.7382], ["O", 0.9567, 0.8707, 0.83], ["Zr", 0.5005, 0.5103, 0.8274], ["N", 0.5591, 0.8229, 0.9097], ["O", 0.0386, 0.0049, 0.9634], ["O", 0.185, 0.7023, 0.9087], ["O", 0.8648, 0.4034, 0.9162], ["N", 0.3219, 0.117, 0.6672], ["Zr", 0.4394, 0.3344, 0.7642], ["Si", 0.9071, 0.1681, 0.8007], ["Si", 0.5054, 0.8378, 0.6765], ["O", 0.3745, 0.1998, 0.8937], ["O", 0.0715, 0.1332, 0.7009], ["O", 0.7652, 0.6689, 0.6672], ["O", 0.6266, 0.8172, 0.7618], ["N", 0.9452, 0.8898, 0.7678], ["N", 0.0751, 0.5247, 0.9578], ["Si", 0.5149, 0.844, 0.9456], ["O", 0.1599, 0.7572, 0.8208], ["N", 0.1427, 0.5714, 0.7692], ["Zr", 0.6016, 0.1733, 0.7058], ["O", 0.0149, 0.7673, 0.7208], ["Zr", 0.3364, 0.9748, 0.8095], ["Zr", 0.1798, 0.4751, 0.736], ["Zr", 0.3049, 0.2586, 0.6965], ["N", 0.7192, 0.5348, 0.8414], ["N", 0.9989, 0.3192, 0.7167], ["O", 0.799, 0.3895, 0.8043], ["O", 0.6906, 0.7287, 0.8121]]}, "definitions": "The barrier for holes is the channel's valence edge less the insulator's, and that for electrons is the insulator's conduction edge less the channel's. By our own rule, the glass's valence edge passes over one filled level for every 20 anions, which in oxides usually puts it 0.2 to 0.7 eV under the highest, and with nitrogen can put it further. Its conduction edge passes over up to as many empty levels that are spread over fewer than ten atoms.", "run_times": ["r²SCAN and HSE06 on the channel's crystal (4 atoms): 11 s on 16 vCPUs (Intel Xeon).", "melt, quench and vibrations of the glass with PET-MAD, 6 runs (115 atoms): 1,240 to 1,887 s each on 4 vCPUs (Intel Xeon).", "r²SCAN relaxation of the glass in the DFT code, 6 runs (115 atoms): 171 to 528 s each on 16 vCPUs (AMD EPYC, Intel Xeon).", "levels of the glass in the DFT code, once with HSE06 and twice with dielectric-dependent PBE0, 6 runs (115 atoms): 303 to 547 s each on 16 vCPUs (Intel Xeon).", "melt and quench of the insulator on the channel with PET-MAD, 10 runs (291 atoms): 692 to 2,267 s each on 16 vCPUs (AMD EPYC, Intel Xeon).", "r²SCAN relaxation of the stack in the DFT code, 10 runs (381 atoms): 394 to 771 s each on 16 vCPUs (AMD EPYC, Intel Xeon)."]}